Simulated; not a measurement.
{"formula": "ZrSn2O6", "space_group": "P-31m", "property": "spin–orbit splittings at the band edges", "method": {"name": "r²SCAN with spin–orbit coupling", "program": "dft", "known_error": "In our tests on 11 semiconductors with no atom heavier than tellurium, r²SCAN's split-off energies were typically 5% under the measured ones (in Carrier and Wei, arXiv:cond-mat/0403409), while its gaps are usually too narrow, and its spin splittings have had only one test against measurement (Sakano et al., arXiv:1205.3005)."}, "notes": ["The bands, and so the gap, were made self-consistent with spin–orbit coupling, with no atom moved.", "The crystal has an inversion, which with time reversal keeps every level twofold, so no band's spins are split.", "The remaining notes are on the crystal's structure and ground state.", "The gap in r²SCAN is typically 20 to 30% too narrow, by our tests."], "structure": {"cell": {"a": 5.266, "c": 4.579}, "sites": [["Zr", "1a", 0, 0, 0], ["Sn", "2d", "1/3", "2/3", 0.5], ["O", "6k", 0.3358, 0, 0.2594]], "relaxed_in": "r²SCAN", "starting_structure": "a calculated one from the Alexandria database"}, "values": {"r²SCAN_gap_without_the_coupling_eV": 3.95, "r²SCAN_gap_with_the_coupling_eV": 3.95, "valence_top_at": "Γ", "conduction_bottom_at": "Γ", "valence_spin_splitting_meV": 0, "valence_spin_splitting_coefficient_α_eV_Å": 0, "conduction_spin_splitting_meV": 0, "conduction_spin_splitting_coefficient_α_eV_Å": 0}, "ground_state": {"method": "r²SCAN", "program": "dft", "energy_above_hull_meV_per_atom": 99, "magnetic_order": "none"}, "notes_on_the_results": {"notes": ["Without the coupling, neither edge is a threefold level that lies clear of the other bands, so no split-off energy is given."]}, "run_times": {"this_property": ["r²SCAN+SOC single point with band energies (9 atoms, 96 k-points, with a search for the band edges over many further k-points): 7 s on 16 vCPUs (AMD EPYC)."]}}